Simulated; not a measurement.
{"subject": "A step of wet etching: the Si–N bond of Si(OH)₃–NHSiH₃, attacked in water by OH⁻, with 4 further water molecules", "context": "The cluster is a free molecule that stands for one site of silicon nitride, with no lattice to hold it. The etchant is met in TMAH, KOH and ammonia baths. Clusters and etchants are crossed systematically, so this needn't be a workable etch, and one step's rate isn't a film's etch rate.", "cluster_smiles": "O[Si:1](O)(O)[NH:2][SiH3]", "etchant_smiles": "[OH-:3]", "numbered_atoms": "1 is the centre, 2 leaves it, and 3 or an atom like it attacks. Protons on N, O, S and halogens are free to move, so the names are of the starting forms.", "total_charge": -1, "method": {"search": "A learned potential (OrbMol-v2), with a correction for the solvent that we fitted to DFT, searched at random for the complexes, intermediates and saddles, with protons passing directly or by way of the other molecules. It kept only paths on which the named etchant breaks the named bond, though a water may bind the centre too, and which leave the cluster's other bonds whole. So an attack by another of the molecules, on another bond or on a capping group may be faster. Most of that search ran on a quicker network that we taught to copy the potential, which then refined the lowest. All structures are closed shells, so no path by way of radicals, or of the solid's own electrons and holes, was searched.", "structures_and_vibrations": "B3LYP-D4 in PySCF, in a C-PCM continuum of water with SMD's radii (but at least 2 Å for metals), then converged the lowest candidates, followed each saddle downhill to both its ends by relaxations in short steps, and gave the vibrations, by differences of its forces. Its basis is def2-SVP on H to F, and def2-TZVP on heavier atoms without the main groups' f functions, with diffuse functions on N, chalcogens and halogens. Every structure, vibration and energy here is from DFT or beyond. ", "energies": "Final energies are single points by PySCF, in the def2-TZVPD basis with density fitting, in SMD's continuum of water at 25 °C, with SMD18's radii for Br and I and at least 2 Å for each metal. Elements past Kr have def2's scalar-relativistic core potentials, and there is no other relativity, no spin–orbit coupling and no counterpoise correction. The second continuum is C-PCM, with 1.2 times the van der Waals radii (1.32 Å for H, and at least 2.4 Å for metals) and no surface tensions. The values in a vacuum are on the same structures. There most ions with two or more negative charges don't bind their last electrons, which only the basis holds in. CCSD(T) is a composite estimate of its basis limit in a vacuum, with ωB97M-V's solvation energy added: Hartree–Fock in quadruple zeta, MP2's correlation extrapolated from triple and quadruple zeta (both by PySCF), and Psi4's DLPNO-CCSD(T) less its local MP2 in triple zeta, with its normal cut-offs, but for a tight one on pairs and looser ones on triples. The bases are jun-cc-pV(n+d)Z for H, B to F and Al to Cl, cc-pwCVnZ for the d block, and aug-cc-pwCVnZ less its highest diffuse shell for the heavier p block, with core potentials from Cu on. The d block's outer cores and the heavier p block's d shells are correlated, and other cores are frozen. On 14 small reactions of ours, the local approximation was 0.014 eV (0.6% of their mean size) from canonical CCSD(T) on average, and at most 0.04 eV (3%), and bound every complex a little too weakly.", "charges_and_bond_orders": "Charges, Wiberg's bond orders (both in intrinsic atomic orbitals) and frontier levels are ωB97M-V's in SMD. Atoms are numbered by their lines in that point's own structure, and angles are in degrees.", "free_energies": "A free energy adds to each method's energy the zero-point and thermal terms of a rigid rotor and harmonic oscillator, with Grimme's free-rotor entropy for soft modes, at 1 mol/L. Each state is the lowest arrangement that was found for it, with no symmetry number or entropy of conformers, so values are for one bond. Changes of conformer and of hydrogen bonds, the moves of protons away from an intermediate's centre or within the reactants' and products' complexes, and a metal's uptake of water are all taken to be fast.", "barriers_and_rates": "The barrier is the largest rise in free energy along the path, from the separate reactants, their complex, or any intermediate that is reached before that rise's top. B3LYP-D4, with estimated thermal terms, judges which minima off the path are so reached. But where such a minimum seemed deep enough to raise the barrier, and its way in lay within about 30 kJ/mol of that top, ωB97M-V at 25 °C settles it for all methods. Every method's barrier is along the path that is lowest by ωB97M-V, which needn't be its own lowest. Rates are Eyring's, with no tunnelling or recrossing. The continuum is that of pure water at 25 °C at every temperature, which is a rough stand-in for a hot or concentrated bath, and its own entropy is counted in the energy. Bringing molecules together costs a gas's entropy here, so a barrier from the separate reactants probably grows too fast with temperature, by roughly 15 kJ/mol in 100 K, and these rates give no reliable activation energy."}, "known_errors": "These calculations missed their check against measurements, in every method. On 31 measured rates of molecules in water, ωB97M-V's barriers are 13 kJ/mol (17%) off on average, which is over a hundredfold in rate. It orders 49 of 53 clearly different pairs of molecules' rates rightly, but its differences are about as far off as the measured ones are large. Against 19 etch rates of Si, Ge and their compounds, each taken as one site's barrier, it's 27 kJ/mol (30%) off, and orders only 16 of 21 clear pairs rightly, so it doesn't predict selectivities. Its 22 activation energies are 30 kJ/mol (51%) too low on average. No molecule tested an oxidation, fluoride's attack on Si, or any bond of Si or Ge but Si–O, and nothing tested HfO₂, ZrO₂, a low-k film or any III–V compound but AlN. For Si–N bonds, ωB97M-V's barriers are 38 kJ/mol (40%) too low on average against six etch rates of silicon nitride, and they wrongly make it faster than silica in dilute HF. Water's own path also runs in such a bath, so a barrier above water's doesn't mean that this etchant slows the step. In our own tests, three new searches in place of the one, with an earlier and less thorough way of following them up, moved 102 barriers by 4 kJ/mol (6%) on average, 13 of them by over 10, and by at most 26. Converging and vibrating the structures again in a triple-zeta basis on every atom moved 21 smaller cases' barriers by 1.2 kJ/mol (1.4%) on average, and by at most 4. The forces leave out the grid's response. Adding it, on a finer grid, moved 34 structures' free energies by 0.3 kJ/mol on average (0.4% of a typical barrier), and by at most 3.", "separate_reactants": {"about": "The zero of every level is the cluster alone at 1 mol/L, and the etchant together with its waters at 1 mol/L, each in the continuum. The etchant's waters are arranged as in a further search, for forms with fewer hydrogen bonds, whose softer vibrations lower the free energy. ", "cluster": {"centre": "Si2", "centre's_charge": 1.91, "centre's_neighbours": [{"atoms": "Si2–N5", "group": "NH(Si), which leaves", "length_ang": 1.702, "bond_order": 0.78, "charge": -1.22, "hydrogen_bonds_accepted": 0}, {"atoms": "Si2–O1", "group": "OH", "length_ang": 1.643, "bond_order": 0.74, "charge": -0.91, "hydrogen_bonds_accepted": 0, "angle_from_the_leaving_atom": 114}, {"atoms": "Si2–O3", "group": "OH", "length_ang": 1.643, "bond_order": 0.74, "charge": -0.91, "hydrogen_bonds_accepted": 0, "angle_from_the_leaving_atom": 103}, {"atoms": "Si2–O4", "group": "OH", "length_ang": 1.643, "bond_order": 0.74, "charge": -0.91, "hydrogen_bonds_accepted": 0, "angle_from_the_leaving_atom": 115}], "highest_filled_eV": -9.897, "lowest_empty_eV": 0.642}, "etchant_with_its_waters": {"molecules": "OH⁻ + 4 H₂O", "highest_filled_eV": -9.997}}, "mechanism": "associative: the centre takes a new group, and the bond breaks afterwards", "lowest_path_found": [{"point": "the reactants' complex", "molecules": "Si₂H₆NO₃⁻ + 5 H₂O", "free_energy_at_25_C_kJ_per_mol": {"ωB97M-V": -12.3, "PBE0-D3(BJ)": -17.8, "r²SCAN-D4": -17.6, "LC-ωPBE-D3(BJ)": -9.8, "ωB97M-V in C-PCM": -17.0}, "energy_without_thermal_terms_by_ωB97M-V_kJ_per_mol": -84.7, "centre": "Si2", "centre's_charge": 1.84, "centre's_neighbours": [{"atoms": "Si2–N5", "group": "NH(Si), which leaves", "length_ang": 1.733, "bond_order": 0.72, "charge": -1.21, "hydrogen_bonds_accepted": 0}, {"atoms": "Si2–O1", "group": "O", "length_ang": 1.603, "bond_order": 0.87, "charge": -1.04, "hydrogen_bonds_accepted": 3, "angle_from_the_leaving_atom": 107}, {"atoms": "Si2–O3", "group": "OH", "length_ang": 1.656, "bond_order": 0.73, "charge": -0.95, "hydrogen_bonds_accepted": 0, "angle_from_the_leaving_atom": 110}, {"atoms": "Si2–O4", "group": "OH", "length_ang": 1.657, "bond_order": 0.73, "charge": -0.95, "hydrogen_bonds_accepted": 0, "angle_from_the_leaving_atom": 110}]}, {"point": "saddle 1", "what": "Between the two ends of its descents, Si2–O8 forms and H14 moves from O8 to O4.", "unstable_mode_per_cm": "158i", "that_mode_mostly_changes": ["Si2–O8"], "free_energy_at_25_C_kJ_per_mol": {"ωB97M-V": 45.5, "PBE0-D3(BJ)": 46.6, "r²SCAN-D4": 41.7, "LC-ωPBE-D3(BJ)": 51.7, "ωB97M-V in C-PCM": 42.6}, "energy_without_thermal_terms_by_ωB97M-V_kJ_per_mol": -33.5, "centre": "Si2", "centre's_charge": 1.86, "centre's_neighbours": [{"atoms": "Si2–N5", "group": "NH(Si), which leaves", "length_ang": 1.729, "bond_order": 0.72, "charge": -1.19, "hydrogen_bonds_accepted": 1}, {"atoms": "Si2–O1", "group": "OH", "length_ang": 1.676, "bond_order": 0.67, "charge": -0.93, "hydrogen_bonds_accepted": 0, "angle_from_the_leaving_atom": 102}, {"atoms": "Si2–O3", "group": "OH", "length_ang": 1.655, "bond_order": 0.73, "charge": -0.92, "hydrogen_bonds_accepted": 0, "angle_from_the_leaving_atom": 117}, {"atoms": "Si2–O4", "group": "OH", "length_ang": 1.656, "bond_order": 0.73, "charge": -0.92, "hydrogen_bonds_accepted": 0, "angle_from_the_leaving_atom": 117}, {"atoms": "Si2–O8", "group": "OH", "length_ang": 2.457, "bond_order": 0.19, "charge": -0.91, "hydrogen_bonds_accepted": 2, "angle_from_the_leaving_atom": 81}]}, {"point": "intermediate 1", "what": "an adduct", "molecules": "Si₂H₈NO₄⁻ + 4 H₂O", "free_energy_at_25_C_kJ_per_mol": {"ωB97M-V": 16.2, "PBE0-D3(BJ)": 20.5, "r²SCAN-D4": 17.8, "LC-ωPBE-D3(BJ)": 22.7, "ωB97M-V in C-PCM": 12.9}, "energy_without_thermal_terms_by_ωB97M-V_kJ_per_mol": -72.8, "centre": "Si2", "centre's_charge": 1.81, "centre's_neighbours": [{"atoms": "Si2–N5", "group": "NH(Si), which leaves", "length_ang": 1.76, "bond_order": 0.69, "charge": -1.17, "hydrogen_bonds_accepted": 1}, {"atoms": "Si2–O1", "group": "OH", "length_ang": 1.714, "bond_order": 0.64, "charge": -0.88, "hydrogen_bonds_accepted": 1, "angle_from_the_leaving_atom": 120}, {"atoms": "Si2–O3", "group": "OH", "length_ang": 1.699, "bond_order": 0.69, "charge": -0.93, "hydrogen_bonds_accepted": 0, "angle_from_the_leaving_atom": 124}, {"atoms": "Si2–O4", "group": "OH", "length_ang": 1.798, "bond_order": 0.55, "charge": -0.92, "hydrogen_bonds_accepted": 1, "angle_from_the_leaving_atom": 89}, {"atoms": "Si2–O7", "group": "OH", "length_ang": 1.773, "bond_order": 0.53, "charge": -0.89, "hydrogen_bonds_accepted": 1, "angle_from_the_leaving_atom": 88}]}, {"point": "saddle 2", "what": "Between the two ends of its descents, H15 moves from O11 to N5.", "unstable_mode_per_cm": "1078i", "that_mode_mostly_changes": ["O11–H15", "N5–H15"], "free_energy_at_25_C_kJ_per_mol": {"ωB97M-V": 49.3, "PBE0-D3(BJ)": 46.2, "r²SCAN-D4": 37.7, "LC-ωPBE-D3(BJ)": 51.7, "ωB97M-V in C-PCM": 44.0}, "energy_without_thermal_terms_by_ωB97M-V_kJ_per_mol": -33.5, "centre": "Si2", "centre's_charge": 1.82, "centre's_neighbours": [{"atoms": "Si2–N5", "group": "NH₂(Si), which leaves", "length_ang": 1.924, "bond_order": 0.49, "charge": -1.05, "hydrogen_bonds_accepted": 0}, {"atoms": "Si2–O1", "group": "OH", "length_ang": 1.759, "bond_order": 0.59, "charge": -0.96, "hydrogen_bonds_accepted": 0, "angle_from_the_leaving_atom": 174}, {"atoms": "Si2–O3", "group": "OH", "length_ang": 1.694, "bond_order": 0.68, "charge": -0.93, "hydrogen_bonds_accepted": 0, "angle_from_the_leaving_atom": 88}, {"atoms": "Si2–O4", "group": "OH", "length_ang": 1.703, "bond_order": 0.64, "charge": -0.89, "hydrogen_bonds_accepted": 1, "angle_from_the_leaving_atom": 85}, {"atoms": "Si2–O7", "group": "OH", "length_ang": 1.686, "bond_order": 0.68, "charge": -0.91, "hydrogen_bonds_accepted": 1, "angle_from_the_leaving_atom": 93}], "other_changing_bonds": [{"atoms": "N5–H15", "length_ang": 1.285, "bond_order": 0.45}, {"atoms": "O11–H15", "length_ang": 1.242, "bond_order": 0.41}]}, {"point": "intermediate 2", "what": "an adduct", "molecules": "Si₂H₉NO₄ + OH⁻ + 3 H₂O", "free_energy_at_25_C_kJ_per_mol": {"ωB97M-V": 32.8, "PBE0-D3(BJ)": 33.3, "r²SCAN-D4": 27.6, "LC-ωPBE-D3(BJ)": 35.8, "ωB97M-V in C-PCM": 29.8}, "energy_without_thermal_terms_by_ωB97M-V_kJ_per_mol": -48.7, "centre": "Si2", "centre's_charge": 1.85, "centre's_neighbours": [{"atoms": "Si2–N5", "group": "NH₂(Si), which leaves", "length_ang": 2.049, "bond_order": 0.37, "charge": -0.94, "hydrogen_bonds_accepted": 0}, {"atoms": "Si2–O1", "group": "OH", "length_ang": 1.735, "bond_order": 0.61, "charge": -0.96, "hydrogen_bonds_accepted": 0, "angle_from_the_leaving_atom": 173}, {"atoms": "Si2–O3", "group": "OH", "length_ang": 1.649, "bond_order": 0.77, "charge": -0.97, "hydrogen_bonds_accepted": 0, "angle_from_the_leaving_atom": 90}, {"atoms": "Si2–O4", "group": "OH", "length_ang": 1.694, "bond_order": 0.65, "charge": -0.89, "hydrogen_bonds_accepted": 1, "angle_from_the_leaving_atom": 84}, {"atoms": "Si2–O7", "group": "OH", "length_ang": 1.684, "bond_order": 0.67, "charge": -0.92, "hydrogen_bonds_accepted": 0, "angle_from_the_leaving_atom": 82}], "imaginary_modes_counted_as_real_per_cm": ["15i"]}, {"point": "saddle 3", "what": "Between the two ends of its descents, Si2–N5 breaks and H25 moves from O7 to O11.", "unstable_mode_per_cm": "553i", "that_mode_mostly_changes": ["O11–H25", "O7–H25"], "free_energy_at_25_C_kJ_per_mol": {"ωB97M-V": 32.0, "PBE0-D3(BJ)": 32.1, "r²SCAN-D4": 24.1, "LC-ωPBE-D3(BJ)": 35.5, "ωB97M-V in C-PCM": 30.1}, "energy_without_thermal_terms_by_ωB97M-V_kJ_per_mol": -43.5, "note": "By ωB97M-V, with the thermal terms, it lies under a neighbouring minimum, and so is no barrier from that side.", "centre": "Si2", "centre's_charge": 1.85, "centre's_neighbours": [{"atoms": "Si2–N5", "group": "NH₂(Si), which leaves", "length_ang": 2.156, "bond_order": 0.31, "charge": -0.94, "hydrogen_bonds_accepted": 0}, {"atoms": "Si2–O1", "group": "OH", "length_ang": 1.726, "bond_order": 0.63, "charge": -0.95, "hydrogen_bonds_accepted": 0, "angle_from_the_leaving_atom": 173}, {"atoms": "Si2–O3", "group": "OH", "length_ang": 1.691, "bond_order": 0.66, "charge": -0.9, "hydrogen_bonds_accepted": 1, "angle_from_the_leaving_atom": 82}, {"atoms": "Si2–O4", "group": "OH", "length_ang": 1.679, "bond_order": 0.68, "charge": -0.91, "hydrogen_bonds_accepted": 0, "angle_from_the_leaving_atom": 81}, {"atoms": "Si2–O7", "group": "OH", "length_ang": 1.632, "bond_order": 0.79, "charge": -0.97, "hydrogen_bonds_accepted": 1, "angle_from_the_leaving_atom": 87}], "other_changing_bonds": [{"atoms": "O7–H25", "length_ang": 1.147, "bond_order": 0.49}, {"atoms": "O11–H25", "length_ang": 1.286, "bond_order": 0.37}]}, {"point": "the products' complex", "molecules": "SiH₃O₄⁻ + SiH₅N + 4 H₂O", "free_energy_at_25_C_kJ_per_mol": {"ωB97M-V": -39.8, "PBE0-D3(BJ)": -43.3, "r²SCAN-D4": -46.6, "LC-ωPBE-D3(BJ)": -35.8, "ωB97M-V in C-PCM": -42.8}, "energy_without_thermal_terms_by_ωB97M-V_kJ_per_mol": -107.7, "centre": "Si2", "centre's_charge": 1.88, "centre's_neighbours": [{"atoms": "Si2–N5", "group": "NH₂(Si), which leaves", "length_ang": 3.691, "bond_order": 0, "charge": -1.01, "hydrogen_bonds_accepted": 1}, {"atoms": "Si2–O1", "group": "OH", "length_ang": 1.65, "bond_order": 0.73, "charge": -0.96, "hydrogen_bonds_accepted": 0}, {"atoms": "Si2–O3", "group": "OH", "length_ang": 1.651, "bond_order": 0.72, "charge": -0.95, "hydrogen_bonds_accepted": 0}, {"atoms": "Si2–O4", "group": "OH", "length_ang": 1.666, "bond_order": 0.69, "charge": -0.93, "hydrogen_bonds_accepted": 0}, {"atoms": "Si2–O7", "group": "O", "length_ang": 1.596, "bond_order": 0.9, "charge": -1.05, "hydrogen_bonds_accepted": 3}], "imaginary_modes_counted_as_real_per_cm": ["33i"]}], "barrier": {"at_25_C_kJ_per_mol": {"ωB97M-V": 61.5, "PBE0-D3(BJ)": 64.4, "r²SCAN-D4": 59.4, "LC-ωPBE-D3(BJ)": 61.5, "ωB97M-V in C-PCM": 61.0}, "range_over_the_methods_kJ_per_mol": 5.0, "that_range_as_percent_of_ωB97M-V's_barrier": 8, "by_ωB97M-V_it_runs": "from the reactants' complex to saddle 2", "its_parts_by_ωB97M-V_kJ_per_mol": {"energy_in_a_vacuum": 37.3, "the_continuum": 13.9, "zero_point_energy": -0.7, "thermal_enthalpy": -7.8, "minus_T_times_entropy": 18.8}, "the_same_rise_by_the_structures'_B3LYP-D4_kJ_per_mol": 81.0}, "rates": [{"celsius": 25, "barrier_by_ωB97M-V_kJ_per_mol": 61.5, "log10_of_the_rate_per_second_with_1_mol_per_L_of_etchant": {"ωB97M-V": 2.0, "PBE0-D3(BJ)": 1.5, "r²SCAN-D4": 2.4, "LC-ωPBE-D3(BJ)": 2.0, "ωB97M-V in C-PCM": 2.1}, "log10_of_the_dilute_rate_constant_from_the_separate_reactants_by_ωB97M-V_L_per_mol_s": 4.2}, {"celsius": 80, "barrier_by_ωB97M-V_kJ_per_mol": 64.1, "log10_of_the_rate_per_second_with_1_mol_per_L_of_etchant": {"ωB97M-V": 3.4, "PBE0-D3(BJ)": 3.0, "r²SCAN-D4": 3.9, "LC-ωPBE-D3(BJ)": 3.3, "ωB97M-V in C-PCM": 3.5}}], "another_path": {"mechanism": "associative: the centre takes a new group, and the bond breaks afterwards", "points": ["the reactants' complex", "saddle 1", "intermediate 1", {"point": "saddle 4", "what": "Between the two ends of its descents, Si2–N5 breaks, H15 moves from O11 to N5 and H25 moves from O7 to O11.", "unstable_mode_per_cm": "995i", "that_mode_mostly_changes": ["O11–H15", "N5–H15"], "free_energy_at_25_C_kJ_per_mol": {"ωB97M-V": 55.3, "PBE0-D3(BJ)": 50.9, "r²SCAN-D4": 43.9, "LC-ωPBE-D3(BJ)": 57.5, "ωB97M-V in C-PCM": 51.3}, "energy_without_thermal_terms_by_ωB97M-V_kJ_per_mol": -24.2, "centre": "Si2", "centre's_charge": 1.84, "centre's_neighbours": [{"atoms": "Si2–N5", "group": "NH₂(Si), which leaves", "length_ang": 1.97, "bond_order": 0.47, "charge": -1.05, "hydrogen_bonds_accepted": 0}, {"atoms": "Si2–O1", "group": "OH", "length_ang": 1.741, "bond_order": 0.6, "charge": -0.96, "hydrogen_bonds_accepted": 0, "angle_from_the_leaving_atom": 175}, {"atoms": "Si2–O3", "group": "OH", "length_ang": 1.69, "bond_order": 0.69, "charge": -0.92, "hydrogen_bonds_accepted": 0, "angle_from_the_leaving_atom": 91}, {"atoms": "Si2–O4", "group": "OH", "length_ang": 1.696, "bond_order": 0.64, "charge": -0.88, "hydrogen_bonds_accepted": 1, "angle_from_the_leaving_atom": 85}, {"atoms": "Si2–O7", "group": "OH", "length_ang": 1.687, "bond_order": 0.68, "charge": -0.9, "hydrogen_bonds_accepted": 1, "angle_from_the_leaving_atom": 90}], "other_changing_bonds": [{"atoms": "N5–H15", "length_ang": 1.249, "bond_order": 0.47}, {"atoms": "O11–H15", "length_ang": 1.269, "bond_order": 0.38}]}, "the products' complex"], "barrier_at_25_C_kJ_per_mol": {"ωB97M-V": 67.6, "PBE0-D3(BJ)": 68.7, "r²SCAN-D4": 61.5, "LC-ωPBE-D3(BJ)": 67.4, "ωB97M-V in C-PCM": 68.3}}, "net_reaction": {"about": "That bond's reaction with the neutral reagent, between separate molecules in the continuum with no explicit water, each at 1 mol/L but for water, which is pure. Against eight measured equilibria, ωB97M-V's net reactions are 28 kJ/mol (109%) too favourable for the four in which HF replaces a borate's OH, and 6 (47%) off on average for the rest.", "smiles": "O + O[Si](O)(O)N[SiH3] >> N[SiH3] + O[Si](O)(O)O", "free_energy_at_25_C_kJ_per_mol": {"ωB97M-V": -37.4, "PBE0-D3(BJ)": -35.2, "r²SCAN-D4": -40.4, "LC-ωPBE-D3(BJ)": -33.6, "CCSD(T)": -36.3, "ωB97M-V in C-PCM": -41.5}, "energy_without_thermal_terms_by_ωB97M-V_kJ_per_mol": -22.4}, "other_saddles_or_held_points": {"about": "These are the structures' own B3LYP-D4 energies, with no thermal terms, above the reactants' complex. None is on the paths above.", "list": [{"between": ["the products' complex", "an adduct"], "is_a_saddle": true, "energy_kJ_per_mol": 46.3, "changing_bonds_ang": ["Si–N 2.27"]}]}, "starts_in_the_search": 9147, "series": ["Si–NHSiH₃, with NH₂ or OH on the centre, in which what changes is the number of OH groups on the centre", "Si–NHSiH₃, with OH or F on the centre, in which what changes is the number of F groups on the centre", "Si(OH)–NHSiH₃, with OH or NHSiH₃ on the centre, in which what changes is the number of NHSiH₃ groups on the centre", "Si(OH)₃ bound to N, in which what changes is the group that leaves", "Si(OH)₃ bound to SiH₃ through a bridge, in which what changes is the bridge", "Si(OH)₃–NHSiH₃ with each etchant"], "structures_ang": {"the separate cluster": ["O 0.000 -0.064 -2.437", "Si -0.489 0.270 -0.905", "O 0.130 1.678 -0.326", "O -2.114 0.338 -1.137", "N 0.019 -0.865 0.258", "Si 0.918 -0.615 1.723", "H 0.947 -0.204 -2.588", "H -0.049 2.507 -0.793", "H -2.675 0.465 -0.358", "H -0.240 -1.836 0.075", "H 2.266 -0.049 1.460", "H 1.068 -1.937 2.377", "H 0.219 0.311 2.650"], "the reactants' complex": ["O 0.015 0.301 0.778", "Si 0.606 -0.998 0.047", "O 2.256 -1.120 0.120", "O 0.163 -2.430 0.753", "N 0.074 -0.947 -1.603", "Si -0.910 0.245 -2.365", "O 3.399 1.258 -0.709", "O 0.619 0.591 3.358", "O -2.557 0.241 1.295", "O 1.164 2.576 0.152", "O -2.584 -2.485 1.094", "H 2.626 1.826 -0.456", "H 2.737 -0.323 -0.208", "H -0.810 -2.545 0.863", "H 0.371 -1.716 -2.204", "H -0.304 1.604 -2.338", "H -2.256 0.373 -1.743", "H -1.094 -0.152 -3.785", "H 3.450 1.319 -1.675", "H 1.583 0.523 3.413", "H 0.413 0.471 2.386", "H -3.009 0.642 0.537", "H -1.573 0.313 1.078", "H 0.678 2.943 -0.602", "H 0.674 1.724 0.385", "H -3.044 -2.735 0.279", "H -2.687 -1.499 1.154"], "saddle 1": ["O -2.423 -1.162 -1.970", "Si -1.671 -0.045 -0.972", "O -1.932 1.290 -1.914", "O -2.587 -0.209 0.399", "N -0.051 -0.648 -0.917", "Si 0.600 -1.844 -1.994", "O 1.848 2.000 0.052", "O -0.669 1.652 0.496", "O 2.965 -0.310 1.153", "O -0.214 0.786 2.907", "O 0.493 -1.646 1.823", "H -2.719 -1.984 -1.555", "H -1.481 2.075 -1.569", "H -2.256 0.384 1.093", "H 0.641 0.012 -0.561", "H -0.048 -3.161 -1.777", "H 0.456 -1.502 -3.434", "H 2.048 -1.967 -1.692", "H 1.965 2.106 -0.903", "H 0.838 1.934 0.198", "H -1.180 2.472 0.557", "H 2.181 -0.839 1.408", "H 2.584 0.500 0.740", "H 0.583 1.230 3.232", "H -0.380 1.176 1.979", "H 0.222 -0.830 2.311", "H 0.184 -1.470 0.909"], "intermediate 1": ["O 1.320 0.764 -0.829", "Si -0.233 1.289 -0.329", "O -0.817 2.712 -1.051", "O 0.469 2.188 1.061", "N -1.159 0.322 0.813", "Si -2.627 -0.496 0.396", "O -0.970 0.353 -1.642", "O 1.883 0.516 2.747", "O 0.682 -1.815 1.582", "O 1.991 -1.859 -0.901", "O -0.282 -2.103 -2.575", "H 2.019 1.099 -0.249", "H -0.650 3.510 -0.531", "H 1.073 2.903 0.815", "H -1.112 0.637 1.782", "H -2.411 -1.774 -0.324", "H -3.602 0.317 -0.379", "H -3.291 -0.838 1.688", "H -1.234 0.894 -2.398", "H 1.390 1.152 2.172", "H 1.572 -0.359 2.433", "H 1.221 -1.976 0.778", "H 0.016 -1.154 1.280", "H 1.798 -0.885 -0.938", "H 2.945 -1.945 -1.043", "H 0.571 -2.241 -2.119", "H -0.562 -1.212 -2.239"], "saddle 2": ["O -1.790 -1.197 -2.122", "Si -1.156 -0.096 -0.906", "O -2.348 1.078 -1.175", "O -1.368 -1.316 0.263", "N -0.521 0.981 0.557", "Si -1.469 0.975 2.041", "O 0.282 0.085 -1.767", "O 1.148 -2.164 1.234", "O 1.807 -2.265 -1.526", "O 2.474 1.661 -1.022", "O 1.854 0.430 1.221", "H -1.593 -0.923 -3.028", "H -2.961 0.818 -1.877", "H -1.772 -2.113 -0.111", "H 0.679 0.692 0.913", "H -0.974 -0.088 2.945", "H -2.922 0.789 1.816", "H -1.276 2.284 2.720", "H 1.672 -2.357 -0.557", "H -0.432 1.945 0.221", "H 1.516 -1.243 1.326", "H 1.288 -1.457 -1.735", "H 2.285 2.604 -0.913", "H 2.368 1.265 -0.105", "H 0.960 0.728 -1.465", "H 2.035 0.869 2.065", "H 0.216 -1.984 0.986"], "intermediate 2": ["O -1.493 -2.134 2.218", "Si -0.850 -0.875 1.212", "O 0.629 -1.576 1.009", "O -1.975 -1.068 -0.039", "N -0.246 0.755 0.128", "Si -1.355 2.155 0.075", "O -1.140 0.294 2.388", "O -1.379 -0.952 -2.769", "O 2.501 -0.615 -0.510", "O 2.546 1.492 0.994", "O 1.259 -0.094 -2.699", "H -1.219 -3.022 1.953", "H 1.350 -1.197 0.400", "H -2.604 -1.782 0.139", "H 0.655 1.068 0.531", "H -1.188 2.823 -1.239", "H -2.757 1.722 0.224", "H -0.968 3.085 1.155", "H -1.506 -0.078 3.203", "H -1.615 -1.006 -1.817", "H -0.443 -0.644 -2.766", "H 3.278 -1.187 -0.576", "H -0.007 0.445 -0.821", "H 2.675 1.198 1.907", "H 2.641 0.651 0.427", "H 1.805 -0.305 -1.854", "H 1.405 0.847 -2.874"], "saddle 3": ["O -1.771 -0.442 -2.165", "Si -0.724 0.506 -1.173", "O 0.597 0.548 -2.229", "O -1.759 1.828 -1.184", "N 0.499 1.901 -0.075", "Si -0.322 2.777 1.239", "O -0.611 -0.494 0.112", "O 0.714 -3.340 1.896", "O -1.539 -2.976 0.173", "O 2.914 -0.500 -0.869", "O 1.443 -0.790 1.375", "H -1.643 -1.396 -2.076", "H 0.431 0.038 -3.036", "H -2.605 1.630 -1.611", "H 1.298 1.363 0.276", "H -1.348 1.911 1.852", "H -0.918 4.008 0.681", "H 0.677 3.142 2.275", "H -1.253 -2.017 0.129", "H 0.886 2.554 -0.763", "H -0.105 -3.362 1.359", "H -2.412 -2.960 0.593", "H 2.202 -0.146 -1.439", "H 2.463 -0.607 0.013", "H 0.345 -0.581 0.740", "H 1.503 -0.192 2.134", "H 1.036 -2.405 1.771"], "the products' complex": ["O 0.021 1.428 -1.921", "Si 1.058 0.964 -0.724", "O 0.838 2.029 0.517", "O 2.583 1.306 -1.301", "N -2.534 0.436 -1.390", "Si -3.051 0.851 0.218", "O 0.891 -0.564 -0.296", "O -0.953 -2.175 -1.309", "O 2.875 -2.276 -0.710", "O 0.346 -1.227 2.171", "O 1.457 1.100 3.029", "H -0.923 1.136 -1.777", "H 1.118 1.737 1.418", "H 2.937 0.691 -1.960", "H -3.166 0.693 -2.151", "H -3.168 2.328 0.308", "H -2.018 0.363 1.160", "H -4.361 0.265 0.616", "H -0.242 -1.557 -0.964", "H -0.637 -2.455 -2.180", "H -2.235 -0.540 -1.514", "H 3.623 -1.956 -0.186", "H 2.145 -1.609 -0.545", "H 0.526 -0.980 1.208", "H -0.614 -1.142 2.273", "H 2.404 0.950 3.175", "H 1.079 0.203 2.835"], "saddle 4": ["O -1.313 -0.368 -2.510", "Si -0.660 0.603 -1.221", "O -0.956 2.019 -2.095", "O -1.784 -0.072 -0.145", "N -0.059 1.651 0.335", "Si -1.225 2.132 1.562", "O 0.873 -0.089 -1.352", "O -1.064 -1.958 1.842", "O 1.643 -2.396 1.271", "O 1.114 -2.784 -1.489", "O 1.859 0.262 1.159", "H -0.937 -0.169 -3.378", "H -0.709 2.854 -1.675", "H -2.417 -0.653 -0.591", "H 0.874 0.999 0.848", "H -2.516 2.577 0.984", "H -0.649 3.283 2.310", "H -1.454 1.031 2.521", "H 2.629 0.820 1.338", "H 0.458 2.477 0.016", "H -0.114 -2.162 1.677", "H 1.546 -2.638 0.325", "H 1.872 -2.986 -2.057", "H 0.999 -1.801 -1.552", "H 1.452 0.043 -0.562", "H 1.815 -1.413 1.255", "H -1.278 -1.263 1.184"]}, "run_times": ["search by a learned potential (OrbMol-v2) plus a model of solvation (27 atoms): 944 s on 32 vCPUs (AMD EPYC).", "convergence of saddles, with the descents to their ends, by B3LYP-D4 in C-PCM water, in PySCF, 6 runs (27 atoms): 531 to 1,381 s each on 8 vCPUs (AMD EPYC, Intel Xeon).", "relaxation of the lowest candidates by B3LYP-D4 in C-PCM water, in PySCF, 4 runs (27 atoms): 393 to 856 s each on 8 vCPUs (AMD EPYC, Intel Xeon).", "vibrations by B3LYP-D4 in C-PCM water, in PySCF, 8 runs (27 atoms): 628 to 1,038 s each on 16 vCPUs (AMD EPYC, Intel Xeon).", "def2-TZVPD single points in PySCF, in four functionals in SMD water, and in ωB97M-V also in C-PCM and a vacuum, 15 runs (3 to 27 atoms): 18 to 1,050 s each on 4 vCPUs (AMD EPYC, Intel Xeon).", "search by a learned potential (OrbMol-v2) plus a model of solvation, 2 runs (13 to 14 atoms): 157 to 384 s each on 16 vCPUs (AMD EPYC).", "relaxation of the lowest candidates by B3LYP-D4 in C-PCM water, in PySCF, 5 runs (3 to 14 atoms): 17 to 172 s each on 4 vCPUs (AMD EPYC).", "vibrations by B3LYP-D4 in C-PCM water, in PySCF, 5 runs (3 to 14 atoms): 7 to 272 s each on 4 vCPUs (AMD EPYC, Intel Xeon).", "search by a learned potential (OrbMol-v2) plus a model of solvation, with no result as it stopped with an error: 64 s on 16 vCPUs (AMD EPYC).", "search by a learned potential (OrbMol-v2) plus a model of solvation, 3 runs (3 to 9 atoms): 10 to 208 s each on 4 vCPUs (AMD EPYC)."]}